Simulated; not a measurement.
{"series": "On the fivefold site of the (01-12) face of a trifluoride of corner-sharing octahedra, a metal atom takes 1 Cl in exchange for the surface's halide", "what_changes": "the compound", "about": "These values are gathered from the members' own records, and the series may have further members that aren't given here. A pair of members is compared in the methods that have both. The methods disagree on it if two put it in opposite orders, each by more than any stated margin, and it's otherwise too close to tell if one is within that margin. Signs are counted likewise. A percentage is null where the mean size is within the margin. Agreement between methods doesn't show that they're right.", "quantities": [{"quantity": "the energy to take up the last ligand from its acid, in eV", "methods_and_checks": ["A model of a step in thermal atomic layer etching. Materials and reagents are varied systematically, so this pair needn't be a known or workable etch. Each value is the energy of its equation's right side less the left, so a large positive one is a very unfavourable step. What isn't in square brackets is a gas. Each gas is the one written molecule, though some would condense or form dimers, as those of Al and Ga do strongly. Plane-wave PAW DFT, with no zero-point terms. Learned potentials proposed the structures, r²SCAN+rVV10 converged them, and any other method is a single point on those. RPBE has no dispersion term, so can put a state that dispersion binds, as it does a large adsorbed molecule, far too high. This sort missed our check against the temperatures at which chlorosilanes and TiCl₄ begin to etch fluoride powders, which tests only an order. Over 17 cases, the energy of an atom's whole removal from one flat face in r²SCAN+rVV10 put 28 of 38 like pairs (74%) in the measured order, where the mark was 75% and chance gives 50%. Those cases rest on seven slabs, and no other ligand or sort of surface was tested. With two or more ligands on the atom, one search alone can miss a far lower form. "], "members": [{"member": "AlF₃", "note": "[surface] + HCl → [Al with 1 Cl] + HF. By a learned potential, the surface with 1 Cl on its Al atom and 1 F fewer is metastable by about 0.7 eV.", "r²SCAN+rVV10": 1.0, "HSE06-D3(BJ)": 0.9, "rev-vdW-DF2": 0.97, "RPBE": 1.16, "ωB97M-V": 0.96}, {"member": "CrF₃", "note": "[surface] + HCl → [Cr with 1 Cl] + HF. HSE06-D3(BJ) and rev-vdW-DF2 are less sure here. Its own record lists a doubt.", "r²SCAN+rVV10": -0.17, "HSE06-D3(BJ)": -0.17, "rev-vdW-DF2": -0.17, "RPBE": 0.1, "ωB97M-V": -0.16}, {"member": "FeF₃", "note": "[surface] + HCl → [Fe with 1 Cl] + HF. By a learned potential, the surface with 1 Cl on its Fe atom and 1 F fewer is metastable by about 0.3 eV. HSE06-D3(BJ) is less sure here.", "r²SCAN+rVV10": -0.09, "HSE06-D3(BJ)": 0.0, "rev-vdW-DF2": -0.04, "RPBE": 0.24, "ωB97M-V": -0.09}, {"member": "GaF₃", "note": "[surface] + HCl → [Ga with 1 Cl] + HF. By a learned potential, the surface with 1 Cl on its Ga atom and 1 F fewer is metastable by about 0.2 eV.", "r²SCAN+rVV10": -0.05, "HSE06-D3(BJ)": -0.1, "rev-vdW-DF2": -0.07, "RPBE": 0.17, "ωB97M-V": -0.08}], "agreement": {"margin": 0.03, "all methods but RPBE": {"on_each_member's_sign": {"agree": 3, "disagree": 0, "too_close_to_tell": 1}, "on_each_pair's_order": {"agree": 5, "disagree": 1}}, "all methods": {"on_each_member's_sign": {"agree": 1, "disagree": 3}, "on_each_pair's_order": {"agree": 5, "disagree": 1}}, "HSE06-D3(BJ) against r²SCAN+rVV10": {"on_each_member's_sign": {"agree": 3, "disagree": 0, "too_close_to_tell": 1}, "on_each_pair's_order": {"agree": 5, "disagree": 1}, "mean_difference": -0.015, "mean_absolute_difference_as_percent_of_the_mean_size": 18.3, "mean_absolute_difference_in_changes_between_members_as_percent_of_their_mean_size": 17.5}, "rev-vdW-DF2 against r²SCAN+rVV10": {"on_each_member's_sign": {"agree": 4, "disagree": 0}, "on_each_pair's_order": {"agree": 5, "disagree": 0, "too_close_to_tell": 1}, "mean_difference": 0.0, "mean_absolute_difference_as_percent_of_the_mean_size": 7.6, "mean_absolute_difference_in_changes_between_members_as_percent_of_their_mean_size": 7.3}, "ωB97M-V against r²SCAN+rVV10": {"on_each_member's_sign": {"agree": 4, "disagree": 0}, "on_each_pair's_order": {"agree": 5, "disagree": 0, "too_close_to_tell": 1}, "mean_difference": -0.015, "mean_absolute_difference_as_percent_of_the_mean_size": 6.1, "mean_absolute_difference_in_changes_between_members_as_percent_of_their_mean_size": 5.1}, "RPBE against r²SCAN+rVV10": {"on_each_member's_sign": {"agree": 1, "disagree": 3}, "on_each_pair's_order": {"agree": 5, "disagree": 1}, "mean_difference": 0.245, "mean_absolute_difference_as_percent_of_the_mean_size": 74.8, "mean_absolute_difference_in_changes_between_members_as_percent_of_their_mean_size": 15.8}}}, {"quantity": "the energy for the atom to leave with its ligands, in eV", "methods_and_checks": ["A model of a step in thermal atomic layer etching. Materials and reagents are varied systematically, so this pair needn't be a known or workable etch. Each value is the energy of its equation's right side less the left, so a large positive one is a very unfavourable step. What isn't in square brackets is a gas. Each gas is the one written molecule, though some would condense or form dimers, as those of Al and Ga do strongly. Plane-wave PAW DFT, with no zero-point terms. Learned potentials proposed the structures, r²SCAN+rVV10 converged them, and any other method is a single point on those. RPBE has no dispersion term, so can put a state that dispersion binds, as it does a large adsorbed molecule, far too high. This sort missed our check against the temperatures at which chlorosilanes and TiCl₄ begin to etch fluoride powders, which tests only an order. Over 17 cases, the energy of an atom's whole removal from one flat face in r²SCAN+rVV10 put 28 of 38 like pairs (74%) in the measured order, where the mark was 75% and chance gives 50%. Those cases rest on seven slabs, and no other ligand or sort of surface was tested. With two or more ligands on the atom, one search alone can miss a far lower form. "], "members": [{"member": "AlF₃", "note": "[Al with 1 Cl] → [vacancy] + AlF₂Cl. By a learned potential, the surface with 1 Cl on its Al atom and 1 F fewer is metastable by about 0.7 eV. In r²SCAN+rVV10 the vacancy can heal by 0.7 eV.", "r²SCAN+rVV10": 4.91, "HSE06-D3(BJ)": 4.49, "rev-vdW-DF2": 4.03, "RPBE": 2.28, "ωB97M-V": 4.71}, {"member": "CrF₃", "note": "[Cr with 1 Cl] → [vacancy] + CrF₂Cl. In r²SCAN+rVV10 the vacancy can heal by 1.5 eV. HSE06-D3(BJ) and rev-vdW-DF2 are less sure here. Its own record lists a doubt. ", "r²SCAN+rVV10": 6.26, "HSE06-D3(BJ)": 5.82, "rev-vdW-DF2": 4.81, "RPBE": 2.87}, {"member": "FeF₃", "note": "[Fe with 1 Cl] → [vacancy] + FeF₂Cl. By a learned potential, the surface with 1 Cl on its Fe atom and 1 F fewer is metastable by about 0.3 eV. In r²SCAN+rVV10 the vacancy can heal by 0.5 eV. HSE06-D3(BJ) is less sure here.", "r²SCAN+rVV10": 4.69, "HSE06-D3(BJ)": 4.05, "rev-vdW-DF2": 3.62, "RPBE": 2.01, "ωB97M-V": 4.73}, {"member": "GaF₃", "note": "[Ga with 1 Cl] → [vacancy] + GaF₂Cl. By a learned potential, the surface with 1 Cl on its Ga atom and 1 F fewer is metastable by about 0.2 eV. In r²SCAN+rVV10 the vacancy can heal by 1.1 eV.", "r²SCAN+rVV10": 4.39, "HSE06-D3(BJ)": 3.86, "rev-vdW-DF2": 3.4, "RPBE": 1.72, "ωB97M-V": 4.2}], "agreement": {"margin": 0.03, "all methods but RPBE": {"on_each_member's_sign": {"agree": 4, "disagree": 0}, "on_each_pair's_order": {"agree": 5, "disagree": 0, "too_close_to_tell": 1}}, "all methods": {"on_each_member's_sign": {"agree": 4, "disagree": 0}, "on_each_pair's_order": {"agree": 5, "disagree": 0, "too_close_to_tell": 1}}, "HSE06-D3(BJ) against r²SCAN+rVV10": {"on_each_member's_sign": {"agree": 4, "disagree": 0}, "on_each_pair's_order": {"agree": 6, "disagree": 0}, "mean_difference": -0.507, "mean_absolute_difference_as_percent_of_the_mean_size": 10.0, "mean_absolute_difference_in_changes_between_members_as_percent_of_their_mean_size": 12.9}, "rev-vdW-DF2 against r²SCAN+rVV10": {"on_each_member's_sign": {"agree": 4, "disagree": 0}, "on_each_pair's_order": {"agree": 6, "disagree": 0}, "mean_difference": -1.1, "mean_absolute_difference_as_percent_of_the_mean_size": 21.7, "mean_absolute_difference_in_changes_between_members_as_percent_of_their_mean_size": 30.7}, "ωB97M-V against r²SCAN+rVV10": {"on_each_member's_sign": {"agree": 3, "disagree": 0}, "on_each_pair's_order": {"agree": 2, "disagree": 0, "too_close_to_tell": 1}, "mean_difference": -0.117, "mean_absolute_difference_as_percent_of_the_mean_size": 3.1, "mean_absolute_difference_in_changes_between_members_as_percent_of_their_mean_size": 46.2}, "RPBE against r²SCAN+rVV10": {"on_each_member's_sign": {"agree": 4, "disagree": 0}, "on_each_pair's_order": {"agree": 6, "disagree": 0}, "mean_difference": -2.84, "mean_absolute_difference_as_percent_of_the_mean_size": 56.1, "mean_absolute_difference_in_changes_between_members_as_percent_of_their_mean_size": 39.3}}}, {"quantity": "the energy of the whole removal from this site, in eV", "methods_and_checks": ["A model of a step in thermal atomic layer etching. Materials and reagents are varied systematically, so this pair needn't be a known or workable etch. Each value is the energy of its equation's right side less the left, so a large positive one is a very unfavourable step. What isn't in square brackets is a gas. Each gas is the one written molecule, though some would condense or form dimers, as those of Al and Ga do strongly. Plane-wave PAW DFT, with no zero-point terms. Learned potentials proposed the structures, r²SCAN+rVV10 converged them, and any other method is a single point on those. RPBE has no dispersion term, so can put a state that dispersion binds, as it does a large adsorbed molecule, far too high. This sort missed our check against the temperatures at which chlorosilanes and TiCl₄ begin to etch fluoride powders, which tests only an order. Over 17 cases, the energy of an atom's whole removal from one flat face in r²SCAN+rVV10 put 28 of 38 like pairs (74%) in the measured order, where the mark was 75% and chance gives 50%. Those cases rest on seven slabs, and no other ligand or sort of surface was tested. With two or more ligands on the atom, one search alone can miss a far lower form. "], "members": [{"member": "AlF₃", "note": "[surface] + HCl → [vacancy] + AlF₂Cl + HF. In r²SCAN+rVV10 the vacancy can heal by 0.7 eV.", "r²SCAN+rVV10": 5.91, "HSE06-D3(BJ)": 5.39, "rev-vdW-DF2": 4.99, "RPBE": 3.43, "ωB97M-V": 5.67}, {"member": "CrF₃", "note": "[surface] + HCl → [vacancy] + CrF₂Cl + HF. In r²SCAN+rVV10 the vacancy can heal by 1.5 eV. HSE06-D3(BJ) and rev-vdW-DF2 are less sure here. Its own record lists a doubt. ", "r²SCAN+rVV10": 6.09, "HSE06-D3(BJ)": 5.64, "rev-vdW-DF2": 4.64, "RPBE": 2.97}, {"member": "FeF₃", "note": "[surface] + HCl → [vacancy] + FeF₂Cl + HF. In r²SCAN+rVV10 the vacancy can heal by 0.5 eV. HSE06-D3(BJ) is less sure here.", "r²SCAN+rVV10": 4.6, "HSE06-D3(BJ)": 4.06, "rev-vdW-DF2": 3.58, "RPBE": 2.24, "ωB97M-V": 4.64}, {"member": "GaF₃", "note": "[surface] + HCl → [vacancy] + GaF₂Cl + HF. In r²SCAN+rVV10 the vacancy can heal by 1.1 eV.", "r²SCAN+rVV10": 4.34, "HSE06-D3(BJ)": 3.76, "rev-vdW-DF2": 3.33, "RPBE": 1.89, "ωB97M-V": 4.12}], "agreement": {"margin": 0.03, "all methods but RPBE": {"on_each_member's_sign": {"agree": 4, "disagree": 0}, "on_each_pair's_order": {"agree": 5, "disagree": 1}}, "all methods": {"on_each_member's_sign": {"agree": 4, "disagree": 0}, "on_each_pair's_order": {"agree": 5, "disagree": 1}}, "HSE06-D3(BJ) against r²SCAN+rVV10": {"on_each_member's_sign": {"agree": 4, "disagree": 0}, "on_each_pair's_order": {"agree": 6, "disagree": 0}, "mean_difference": -0.523, "mean_absolute_difference_as_percent_of_the_mean_size": 10.0, "mean_absolute_difference_in_changes_between_members_as_percent_of_their_mean_size": 6.2}, "rev-vdW-DF2 against r²SCAN+rVV10": {"on_each_member's_sign": {"agree": 4, "disagree": 0}, "on_each_pair's_order": {"agree": 5, "disagree": 1}, "mean_difference": -1.1, "mean_absolute_difference_as_percent_of_the_mean_size": 21.0, "mean_absolute_difference_in_changes_between_members_as_percent_of_their_mean_size": 24.4}, "ωB97M-V against r²SCAN+rVV10": {"on_each_member's_sign": {"agree": 3, "disagree": 0}, "on_each_pair's_order": {"agree": 3, "disagree": 0}, "mean_difference": -0.14, "mean_absolute_difference_as_percent_of_the_mean_size": 3.4, "mean_absolute_difference_in_changes_between_members_as_percent_of_their_mean_size": 17.8}, "RPBE against r²SCAN+rVV10": {"on_each_member's_sign": {"agree": 4, "disagree": 0}, "on_each_pair's_order": {"agree": 5, "disagree": 1}, "mean_difference": -2.6, "mean_absolute_difference_as_percent_of_the_mean_size": 49.7, "mean_absolute_difference_in_changes_between_members_as_percent_of_their_mean_size": 35.2}}}, {"quantity": "the energy of the whole removal from the bulk crystal, in eV", "methods_and_checks": ["A model of a step in thermal atomic layer etching. Materials and reagents are varied systematically, so this pair needn't be a known or workable etch. Each value is the energy of its equation's right side less the left, so a large positive one is a very unfavourable step. What isn't in square brackets is a gas. Each gas is the one written molecule, though some would condense or form dimers, as those of Al and Ga do strongly. Plane-wave PAW DFT, with no zero-point terms. Learned potentials proposed the structures, r²SCAN+rVV10 converged them, and any other method is a single point on those. RPBE has no dispersion term, so can put a state that dispersion binds, as it does a large adsorbed molecule, far too high. This sort missed our check against the temperatures at which chlorosilanes and TiCl₄ begin to etch fluoride powders, which tests only an order. Over 17 cases, the energy of an atom's whole removal from one flat face in r²SCAN+rVV10 put 28 of 38 like pairs (74%) in the measured order, where the mark was 75% and chance gives 50%. Those cases rest on seven slabs, and no other ligand or sort of surface was tested. With two or more ligands on the atom, one search alone can miss a far lower form. "], "members": [{"member": "AlF₃", "note": "[Al's share of the crystal] + HCl → AlF₂Cl + HF.", "r²SCAN+rVV10": 3.64, "HSE06-D3(BJ)": 3.29, "rev-vdW-DF2": 3.07, "RPBE": 2.01, "ωB97M-V": 3.46}, {"member": "CrF₃", "note": "[Cr's share of the crystal] + HCl → CrF₂Cl + HF. Its own record lists a doubt.", "r²SCAN+rVV10": 3.6, "HSE06-D3(BJ)": 3.14, "rev-vdW-DF2": 2.54, "RPBE": 1.45, "ωB97M-V": 3.55}, {"member": "FeF₃", "note": "[Fe's share of the crystal] + HCl → FeF₂Cl + HF.", "r²SCAN+rVV10": 2.66, "HSE06-D3(BJ)": 2.28, "rev-vdW-DF2": 1.93, "RPBE": 0.95, "ωB97M-V": 2.7}, {"member": "GaF₃", "note": "[Ga's share of the crystal] + HCl → GaF₂Cl + HF.", "r²SCAN+rVV10": 2.51, "HSE06-D3(BJ)": 2.06, "rev-vdW-DF2": 1.81, "RPBE": 0.74, "ωB97M-V": 2.32}], "agreement": {"margin": 0.03, "all methods but RPBE": {"on_each_member's_sign": {"agree": 4, "disagree": 0}, "on_each_pair's_order": {"agree": 5, "disagree": 1}}, "all methods": {"on_each_member's_sign": {"agree": 4, "disagree": 0}, "on_each_pair's_order": {"agree": 5, "disagree": 1}}, "HSE06-D3(BJ) against r²SCAN+rVV10": {"on_each_member's_sign": {"agree": 4, "disagree": 0}, "on_each_pair's_order": {"agree": 6, "disagree": 0}, "mean_difference": -0.41, "mean_absolute_difference_as_percent_of_the_mean_size": 13.2, "mean_absolute_difference_in_changes_between_members_as_percent_of_their_mean_size": 9.2}, "rev-vdW-DF2 against r²SCAN+rVV10": {"on_each_member's_sign": {"agree": 4, "disagree": 0}, "on_each_pair's_order": {"agree": 6, "disagree": 0}, "mean_difference": -0.765, "mean_absolute_difference_as_percent_of_the_mean_size": 24.7, "mean_absolute_difference_in_changes_between_members_as_percent_of_their_mean_size": 34.6}, "ωB97M-V against r²SCAN+rVV10": {"on_each_member's_sign": {"agree": 4, "disagree": 0}, "on_each_pair's_order": {"agree": 5, "disagree": 1}, "mean_difference": -0.095, "mean_absolute_difference_as_percent_of_the_mean_size": 3.7, "mean_absolute_difference_in_changes_between_members_as_percent_of_their_mean_size": 18.9}, "RPBE against r²SCAN+rVV10": {"on_each_member's_sign": {"agree": 4, "disagree": 0}, "on_each_pair's_order": {"agree": 6, "disagree": 0}, "mean_difference": -1.82, "mean_absolute_difference_as_percent_of_the_mean_size": 58.5, "mean_absolute_difference_in_changes_between_members_as_percent_of_their_mean_size": 37.4}}}, {"quantity": "the energy to take up the last ligand from another reagent, in eV", "methods_and_checks": ["A model of a step in thermal atomic layer etching. Materials and reagents are varied systematically, so this pair needn't be a known or workable etch. Each value is the energy of its equation's right side less the left, so a large positive one is a very unfavourable step. What isn't in square brackets is a gas. Each gas is the one written molecule, though some would condense or form dimers, as those of Al and Ga do strongly. Plane-wave PAW DFT, with no zero-point terms. Learned potentials proposed the structures, r²SCAN+rVV10 converged them, and any other method is a single point on those. RPBE has no dispersion term, so can put a state that dispersion binds, as it does a large adsorbed molecule, far too high. This sort missed our check against the temperatures at which chlorosilanes and TiCl₄ begin to etch fluoride powders, which tests only an order. Over 17 cases, the energy of an atom's whole removal from one flat face in r²SCAN+rVV10 put 28 of 38 like pairs (74%) in the measured order, where the mark was 75% and chance gives 50%. Those cases rest on seven slabs, and no other ligand or sort of surface was tested. With two or more ligands on the atom, one search alone can miss a far lower form. "], "members": [{"member": "AlF₃", "note": "[surface] + SiCl₄ → [Al with 1 Cl] + SiFCl₃. By a learned potential, the surface with 1 Cl on its Al atom and 1 F fewer is metastable by about 0.7 eV.", "r²SCAN+rVV10": 0.45, "HSE06-D3(BJ)": 0.47, "rev-vdW-DF2": 0.49, "RPBE": 0.69, "ωB97M-V": 0.44}, {"member": "CrF₃", "note": "[surface] + SiCl₄ → [Cr with 1 Cl] + SiFCl₃. HSE06-D3(BJ) and rev-vdW-DF2 are less sure here. Its own record lists a doubt.", "r²SCAN+rVV10": -0.72, "HSE06-D3(BJ)": -0.61, "rev-vdW-DF2": -0.65, "RPBE": -0.36, "ωB97M-V": -0.68}, {"member": "FeF₃", "note": "[surface] + SiCl₄ → [Fe with 1 Cl] + SiFCl₃. By a learned potential, the surface with 1 Cl on its Fe atom and 1 F fewer is metastable by about 0.3 eV. HSE06-D3(BJ) is less sure here.", "r²SCAN+rVV10": -0.64, "HSE06-D3(BJ)": -0.43, "rev-vdW-DF2": -0.52, "RPBE": -0.23, "ωB97M-V": -0.61}, {"member": "GaF₃", "note": "[surface] + SiCl₄ → [Ga with 1 Cl] + SiFCl₃. By a learned potential, the surface with 1 Cl on its Ga atom and 1 F fewer is metastable by about 0.2 eV.", "r²SCAN+rVV10": -0.59, "HSE06-D3(BJ)": -0.53, "rev-vdW-DF2": -0.55, "RPBE": -0.29, "ωB97M-V": -0.6}], "agreement": {"margin": 0.03, "all methods but RPBE": {"on_each_member's_sign": {"agree": 4, "disagree": 0}, "on_each_pair's_order": {"agree": 5, "disagree": 1}}, "all methods": {"on_each_member's_sign": {"agree": 4, "disagree": 0}, "on_each_pair's_order": {"agree": 5, "disagree": 1}}, "HSE06-D3(BJ) against r²SCAN+rVV10": {"on_each_member's_sign": {"agree": 4, "disagree": 0}, "on_each_pair's_order": {"agree": 5, "disagree": 1}, "mean_difference": 0.1, "mean_absolute_difference_as_percent_of_the_mean_size": 16.7, "mean_absolute_difference_in_changes_between_members_as_percent_of_their_mean_size": 17.4}, "rev-vdW-DF2 against r²SCAN+rVV10": {"on_each_member's_sign": {"agree": 4, "disagree": 0}, "on_each_pair's_order": {"agree": 5, "disagree": 0, "too_close_to_tell": 1}, "mean_difference": 0.0675, "mean_absolute_difference_as_percent_of_the_mean_size": 11.2, "mean_absolute_difference_in_changes_between_members_as_percent_of_their_mean_size": 7.6}, "ωB97M-V against r²SCAN+rVV10": {"on_each_member's_sign": {"agree": 4, "disagree": 0}, "on_each_pair's_order": {"agree": 5, "disagree": 0, "too_close_to_tell": 1}, "mean_difference": 0.0125, "mean_absolute_difference_as_percent_of_the_mean_size": 3.7, "mean_absolute_difference_in_changes_between_members_as_percent_of_their_mean_size": 5.3}, "RPBE against r²SCAN+rVV10": {"on_each_member's_sign": {"agree": 4, "disagree": 0}, "on_each_pair's_order": {"agree": 5, "disagree": 1}, "mean_difference": 0.328, "mean_absolute_difference_as_percent_of_the_mean_size": 54.6, "mean_absolute_difference_in_changes_between_members_as_percent_of_their_mean_size": 16.0}}}, {"quantity": "the energy of the whole removal from this site by that reagent, in eV", "methods_and_checks": ["A model of a step in thermal atomic layer etching. Materials and reagents are varied systematically, so this pair needn't be a known or workable etch. Each value is the energy of its equation's right side less the left, so a large positive one is a very unfavourable step. What isn't in square brackets is a gas. Each gas is the one written molecule, though some would condense or form dimers, as those of Al and Ga do strongly. Plane-wave PAW DFT, with no zero-point terms. Learned potentials proposed the structures, r²SCAN+rVV10 converged them, and any other method is a single point on those. RPBE has no dispersion term, so can put a state that dispersion binds, as it does a large adsorbed molecule, far too high. This sort missed our check against the temperatures at which chlorosilanes and TiCl₄ begin to etch fluoride powders, which tests only an order. Over 17 cases, the energy of an atom's whole removal from one flat face in r²SCAN+rVV10 put 28 of 38 like pairs (74%) in the measured order, where the mark was 75% and chance gives 50%. Those cases rest on seven slabs, and no other ligand or sort of surface was tested. With two or more ligands on the atom, one search alone can miss a far lower form. "], "members": [{"member": "AlF₃", "note": "[surface] + SiCl₄ → [vacancy] + AlF₂Cl + SiFCl₃. In r²SCAN+rVV10 the vacancy can heal by 0.7 eV.", "r²SCAN+rVV10": 5.36, "HSE06-D3(BJ)": 4.95, "rev-vdW-DF2": 4.51, "RPBE": 2.97, "ωB97M-V": 5.15}, {"member": "CrF₃", "note": "[surface] + SiCl₄ → [vacancy] + CrF₂Cl + SiFCl₃. In r²SCAN+rVV10 the vacancy can heal by 1.5 eV. HSE06-D3(BJ) and rev-vdW-DF2 are less sure here. Its own record lists a doubt. ", "r²SCAN+rVV10": 5.55, "HSE06-D3(BJ)": 5.21, "rev-vdW-DF2": 4.16, "RPBE": 2.51}, {"member": "FeF₃", "note": "[surface] + SiCl₄ → [vacancy] + FeF₂Cl + SiFCl₃. In r²SCAN+rVV10 the vacancy can heal by 0.5 eV. HSE06-D3(BJ) is less sure here.", "r²SCAN+rVV10": 4.05, "HSE06-D3(BJ)": 3.62, "rev-vdW-DF2": 3.1, "RPBE": 1.78, "ωB97M-V": 4.12}, {"member": "GaF₃", "note": "[surface] + SiCl₄ → [vacancy] + GaF₂Cl + SiFCl₃. In r²SCAN+rVV10 the vacancy can heal by 1.1 eV.", "r²SCAN+rVV10": 3.8, "HSE06-D3(BJ)": 3.32, "rev-vdW-DF2": 2.85, "RPBE": 1.42, "ωB97M-V": 3.6}], "agreement": {"margin": 0.03, "all methods but RPBE": {"on_each_member's_sign": {"agree": 4, "disagree": 0}, "on_each_pair's_order": {"agree": 5, "disagree": 1}}, "all methods": {"on_each_member's_sign": {"agree": 4, "disagree": 0}, "on_each_pair's_order": {"agree": 5, "disagree": 1}}, "HSE06-D3(BJ) against r²SCAN+rVV10": {"on_each_member's_sign": {"agree": 4, "disagree": 0}, "on_each_pair's_order": {"agree": 6, "disagree": 0}, "mean_difference": -0.415, "mean_absolute_difference_as_percent_of_the_mean_size": 8.8, "mean_absolute_difference_in_changes_between_members_as_percent_of_their_mean_size": 6.7}, "rev-vdW-DF2 against r²SCAN+rVV10": {"on_each_member's_sign": {"agree": 4, "disagree": 0}, "on_each_pair's_order": {"agree": 5, "disagree": 1}, "mean_difference": -1.03, "mean_absolute_difference_as_percent_of_the_mean_size": 22.1, "mean_absolute_difference_in_changes_between_members_as_percent_of_their_mean_size": 24.7}, "ωB97M-V against r²SCAN+rVV10": {"on_each_member's_sign": {"agree": 3, "disagree": 0}, "on_each_pair's_order": {"agree": 3, "disagree": 0}, "mean_difference": -0.113, "mean_absolute_difference_as_percent_of_the_mean_size": 3.6, "mean_absolute_difference_in_changes_between_members_as_percent_of_their_mean_size": 17.9}, "RPBE against r²SCAN+rVV10": {"on_each_member's_sign": {"agree": 4, "disagree": 0}, "on_each_pair's_order": {"agree": 5, "disagree": 1}, "mean_difference": -2.52, "mean_absolute_difference_as_percent_of_the_mean_size": 53.7, "mean_absolute_difference_in_changes_between_members_as_percent_of_their_mean_size": 35.4}}}]}